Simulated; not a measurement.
{"formula": "Ag2MgSnSe4", "space_group": "I-4", "property": "electric field gradients and quadrupole couplings", "method": {"name": "r²SCAN+rVV10", "program": "dft", "known_error": "In our tests on 74 crystals, 83 quadrupole couplings of various elements lay typically 10% from the measured ones, and within 25% four times in five, though small ones can be far off."}, "notes": ["The gradients are for atoms at rest. Vzz is the tensor's principal value of largest size. A coupling is the size of eQVzz/h, for the isotope's tabulated quadrupole moment Q (Stone, IAEA, INDC(NDS)-0833, 2021). A site's number counts its element's sites in the structure's order.", "Spin–orbit coupling is left out, which can move the gradients at and beside Sn. In our tests it moved some heavy elements' by next to nothing, and Bi's in Bi₂Se₃ by over half.", "The remaining notes are on the crystal's structure and ground state.", "r²SCAN+rVV10 puts Cu's and Ag's filled d levels too high, so such a compound's gap is typically 0.6 to 1.1 eV too narrow, and can close."], "values": {"sites": {"Ag1": {"Vzz_1e21_V_per_m2": 0.25, "asymmetry": 0.0}, "Ag2": {"Vzz_1e21_V_per_m2": 4.39, "asymmetry": 0.0}, "Mg": {"Vzz_1e21_V_per_m2": -0.121, "asymmetry": 0.0, "Vzz_axis": "along c", "isotope": "25Mg", "quadrupole_coupling_size_MHz": 0.581, "highest_NQR_line_MHz": 0.174}, "Sn": {"Vzz_1e21_V_per_m2": -0.46, "asymmetry": 0.0}, "Se": {"Vzz_1e21_V_per_m2": 27.7, "asymmetry": 0.07}}}, "structure": {"cell": {"a": 6.074, "c": 11.695}, "sites": [["Ag", "2a", 0, 0, 0], ["Ag", "2c", 0, 0.5, 0.25], ["Mg", "2b", 0, 0, 0.5], ["Sn", "2d", 0, 0.5, 0.75], ["Se", "8g", 0.2378, 0.2527, 0.6245]], "relaxed_in": "r²SCAN+rVV10", "starting_structure": "a calculated one from the Alexandria database"}, "ground_state": {"method": "r²SCAN+rVV10", "program": "dft", "energy_above_hull_meV_per_atom": 19, "magnetic_order": "none"}, "run_times": {"this_property": ["r²SCAN+rVV10 single point with electric field gradients (8 atoms, 200 k-points): 32 s on 4 vCPUs (Intel Xeon)."]}}